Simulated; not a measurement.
{"formula": "Ti3TaC2N2", "space_group": "R-3m", "property": "optical response and colour of a metal", "method": {"name": "r²SCAN", "program": "dft", "known_error": "In our tests on 21 metals, its reflectance near 633 nm missed the measured one by 4 percentage points in the median, but by 19 to 28 in copper, TiN and AuAl₂, and in an earlier test by 38 in VN."}, "notes": ["The spectrum is that of independent particles, without local fields or spin–orbit coupling. The free electrons' damping isn't calculated, but taken as 0.1 eV. The transitions between bands are smeared by 0.1 eV, and their lifetimes, which would smooth peaks and dips, are left out.", "A reflectance is a flat surface's at normal incidence, and the colour is that of its mirror reflection in daylight. They and ε are means over polarisations. The film is free-standing and has that mean ε, and the sunlight is AM1.5G. The sphere is far smaller than the wavelength, and a value for a range is a mean over photon energy. The dip is the lowest clear local minimum from 390 to 750 nm, and its place is only rough.", "The lowest plasmon is taken as the first energy at which ε₁ rises through zero with an ε₂ under 2, or under 5 if that zero is sharp. The strongest peak of energy loss can lie far higher. Over 8 eV ε₁ often grazes zero, so the plasmon can be many eV wide, and another zero could have counted. Its energy hasn't been tested against measurement."], "values": {"unscreened_plasma_energy_of_free_electrons_eV": 6.67, "least_unscreened_plasma_energy_over_polarisations_eV": 6.54, "polarisation_of_plasmon_and_onset": "none, as they are those of the mean ε", "lowest_plasmon_eV": 17.11, "interband_onset_eV": null, "reflectance_percent": {"450 nm": 28, "550 nm": 30, "633 nm": 43, "650 nm": 47}, "permittivity_at_633_nm": {"ε1": -2.1, "ε2": 5.5}, "dip_in_reflectance": {"wavelength_nm": 440, "reflectance_percent": 28}, "interband_ε2": {"0.5 eV": 23, "0.75 eV": 15, "1 eV": 11, "1.25 eV": 5.9, "1.5 eV": 4.0, "2 eV": 5.0, "3 eV": 6.3, "5 eV": 9.8}, "plasmonic_quality_−ε1/ε2_at_633_nm": 0.39, "colour_CIELAB": {"L*": 64, "a*": 9, "b*": 6, "C*": 11}, "sunlight_absorbed_by_an_opaque_piece_percent": 38, "daylight_through_a_10_nm_film_percent": 56, "width_of_hyperbolic_range_eV": 0.0, "absorption_of_a_small_sphere_in_water_um2_per_um3": {"400 to 700 nm": 25, "700 to 1350 nm": 7.4}, "mean_interband_ε2_from_800_to_2500_nm": 11}, "structure": {"cell": {"a": 3.057, "c": 29.889}, "sites": [["Ti", "3a", 0, 0, 0], ["Ti", "6c", 0, 0, 0.2513], ["Ta", "3b", 0, 0, 0.5], ["C", "6c", 0, 0, 0.1227], ["N", "6c", 0, 0, 0.3734]], "relaxed_in": "r²SCAN", "starting_structure": "a calculated one, made by putting other elements into a structure from the Materials Project or the Crystallography Open Database and relaxing it with the learned potential PET-OMat"}, "ground_state": {"method": "r²SCAN", "program": "dft", "energy_above_hull_meV_per_atom": 20, "magnetic_order": "none"}, "notes_on_the_results": {"notes": ["The free electrons' plasma energy is 6.67 eV (6.7 across c and 6.5 along c). The mean ε₁ first rises through zero at 2.15 eV, but with an ε₂ of 5.7 that is too damped to count as a plasmon. The lowest zero that is sharp, or has little loss, is the plasmon at 17.11 eV.", "Up to 8 eV, the mean ε₂ of the transitions between bands has a local peak of 12 at 4.0 eV. It is already over 1 at 0.3 eV, the lowest energy that is looked at, so no onset is given. A clear window, in which it stays under 1 just above the plasmon, is looked for only where the plasmon lies under 5 eV.", "At 633 nm, depending on the polarisation, it reflects 44% across c and 41% along c, a contrast of 3 points.", "Between 0.5 and 5 eV, a small sphere of it in water absorbs with its most prominent peak at 1.86 eV, where its cross-section for each volume is 38 μm² per μm³ and ε is −3.4 + 4.9i for the polarisation that absorbs most. The sphere's plasmon needs ε₁ near −3.5 and a small ε₂.", "From 2.09 eV to 2.18 eV, ε₁ is negative for one polarisation and positive for another, and that is the widest of several such stretches. But to count as hyperbolic it has to be larger in size than ε₂ in both, and no such range is 0.05 eV wide. Within that stretch it comes nearest at 2.13 eV, where ε is −0.51 + 5.9i across c and 0.54 + 5.4i along c."]}, "run_times": {"this_property": ["r²SCAN single point with independent-particle optics (8 atoms, 784 k-points, 84 bands, k·p interpolation between the k-points): 46 s on 4 vCPUs (AMD EPYC)."]}}